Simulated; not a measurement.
{"formula": "K3BiPu2Se6", "space_group": "C2/m", "property": "refractive index and optical absorption", "method": {"name": "r²SCAN+rVV10 by independent particles, moved to HSE06's gap, without excitons, local fields, phonons or spin–orbit coupling", "program": "dft", "known_error": "We have no test on magnets, and in our tests on 54 other crystals with direct gaps over 1.2 eV, it missed the refractive index measured below the gap by 3% on average."}, "notes": ["Spin–orbit coupling, which is left out, splits a partly filled f shell, and may change the gap and this spectrum markedly.", "The onsets share the error of HSE06's gap. We have no test on such magnets, and in our tests on four magnetic dioxides of actinides HSE06 missed the measured gap by 0.3 eV on average.", "The remaining notes are on the crystal's structure and ground state.", "A partly filled 5f shell has several states in r²SCAN, and a calculation can end in one that is up to 0.1 eV per atom above the lowest, with another gap and another ranking of the magnetic orders.", "r²SCAN puts the filled 5f levels of plutonium too high and the empty ones too low, so the real gap may be much wider than r²SCAN's.", "r²SCAN+rVV10 can choose the wrong magnetic order, or give one to a crystal that really has none."], "caution": "Some of these results are doubtful; see the notes after them.", "structure": {"cell": {"a": 7.437, "b": 12.872, "c": 7.928, "beta": 108.23}, "sites": [["K", "2a", 0, 0, 0], ["K", "4g", 0, 0.335, 0], ["Bi", "2d", 0, 0.5, 0.5], ["Pu", "4h", 0, 0.1669, 0.5], ["Se", "4i", 0.2354, 0, 0.7117], ["Se", "8j", 0.2383, 0.3323, 0.7123]], "relaxed_in": "r²SCAN+rVV10", "starting_structure": "a calculated one from the Alexandria database"}, "values": {"refractive_index_at_long_wavelengths": 2.31, "electronic_permittivity": 5.34, "refractive_index_at_589_nm": 2.43, "refractive_index_at_589_nm_by_polarisation": {"perpendicular to the ab plane": 2.27, "at 29° from b": 2.48, "at 29° from a": 2.52}, "birefringence_at_long_wavelengths": 0.192, "birefringence_at_589_nm": 0.252, "abbe_number": null, "onset_of_direct_absorption_at_1_per_μm_eV": 2.83, "onset_above_band_gap_eV": 0.15, "onset_of_direct_absorption_at_10_per_μm_eV": 4.13, "direct_absorption_at_589_nm_per_μm": 0, "efficiency_of_an_ideal_solar_cell_0.5_μm_thick_by_direct_absorption_percent": 6.1}, "ground_state": {"method": "r²SCAN+rVV10", "program": "dft", "energy_above_hull_meV_per_atom": 0, "magnetic_order": "antiferromagnetic"}, "notes_on_the_results": {"notes": ["Every transition is moved up by 1.79 eV, which makes the least direct gap 2.68 eV, as in HSE06. That is also its band gap.", "The transition across r²SCAN+rVV10's least direct gap is forbidden or nearly so: its Kane energy 2|p|²/m is under 0.01 eV. The first transition at that point whose mean Kane energy is 1 eV or more lies 1.93 eV higher.", "Some polarisation reaches 1 per μm at 2.77 eV, and each has done so by 3.83 eV. But they don't all reach it at once until 4.00 eV.", "Up to 10 eV, the mean ε₂, smoothed by 0.1 eV, has peaks of 0.58 at 3.1 eV, 4.2 at 4.5 eV and 14 at 5.9 eV.", "The mean index rises by 0.1037 from 656 to 486 nm, for an Abbe number of 13.8, which doesn't count, since the crystal absorbs at or near those wavelengths.", "Sunlight (AM1.5G) offers 4.2 mA/cm² above the band gap of 2.68 eV, of which a film 500 nm thick on a mirror, with no reflection at its front, absorbs 2.8. With only the radiative loss of a perfect absorber with that gap, a film's efficiency would be 6.1%. That is as uncertain as the absorption near the edge.", "The shift exceeds the gap that it corrects, so the strength of the absorption near the edge is uncertain. Where that absorption is strong, the index is uncertain too, even at long wavelengths. In a magnet one shift for all transitions is crude, and those within an ion's own shell, which colour many such crystals, are missing. Its magnetic order, with its orbitals, has less symmetry than the given structure, and so adds to any difference between polarisations. Domains, or warmth, would average that part out. With Bi and Pu, spin–orbit coupling could lower the edge by anything from almost nothing to about 1.2 eV, and no value from this spectrum is corrected for that. If p, d or f levels of Bi and Pu form a band edge, spin–orbit coupling mixes them, which can brighten a weak or forbidden transition, though not one that parity forbids, and can shrink the spread between polarisations. r²SCAN+rVV10 misplaces the f levels of Pu, so the transitions from or to them are unreliable.", "The remaining notes are on the crystal's structure and ground state.", "The ground state's moments on plutonium are the spins alone, without the orbital moments that spin–orbit coupling brings. The real moments on plutonium, and their order, may be quite different, or they may vanish.", "In its magnetic order, a distortion shifts atoms by up to 0.02 Å, which is averaged out in the structure that is given."]}, "run_times": {"this_property": ["HSE06 single point with band energies, 2 runs (48 atoms, 4 k-points, bands at 2 k-points, spin-polarised): 5.5 to 7.8 h each on 32 vCPUs (Intel Xeon).", "PBEsol+U single point, 2 runs (48 atoms, 4 k-points, spin-polarised): 62 s to 3.1 min each on 16 vCPUs (Intel Xeon).", "PBEsol+U search for the lowest filling of the orbitals (48 atoms, 4 k-points, spin-polarised, light settings): 12 min on 16 vCPUs (Intel Xeon).", "r²SCAN+rVV10 single point with independent-particle optics (48 atoms, 48 k-points, 347 empty bands, k·p interpolation between the k-points, spin-polarised): 1.9 h on 32 vCPUs (AMD EPYC).", "r²SCAN+rVV10 single point with independent-particle optics (48 atoms, 48 k-points, 1 k-point for the optics, 171 empty bands, spin-polarised): 2.1 h on 16 vCPUs (Intel Xeon).", "r²SCAN+rVV10 single point with independent-particle optics, with its SCF unconverged (48 atoms, 48 k-points, 1 k-point for the optics, 171 empty bands, spin-polarised): 1.8 h on 16 vCPUs (Intel Xeon).", "Together these used 552 vCPU-hours."]}}